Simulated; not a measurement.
{"formula": "Ba2MnF6", "space_group": "P-3m1", "property": "altermagnetism and spin splitting", "method": {"name": "r²SCAN+U (U = 1.7 eV on Mn)", "program": "dft", "known_error": "Its classing of a given order agreed with a second analysis for all 137 antiferromagnets in our tests, so it is as sure as the calculated order and structure."}, "notes": ["These values belong to the calculated collinear order, which may well not be the real one, and another order would have others.", "The remaining notes are on the crystal's structure and ground state.", "In our tests on five chlorides and bromides, the gap in r²SCAN with a U was up to 1.5 eV too narrow. We have tested no fluoride, whose gap may be several eV too narrow.", "r²SCAN+U can choose the wrong magnetic order, or give one to a crystal that really has none."], "caution": "The crystal's structure or ground state is in some doubt; see the notes after the results.", "values": {"is_altermagnet": false, "largest_spin_moment_within_a_sphere_μB": 4.24}, "structure": {"cell": {"a": 5.949, "c": 4.426}, "sites": [["Ba", "2d", "1/3", "2/3", 0.2677], ["Mn", "1a", 0, 0, 0], ["F", "6i", 0.1768, 0.8232, 0.7619]], "relaxed_in": "r²SCAN+U (U = 1.7 eV on Mn)", "starting_structure": "a calculated one from the Alexandria database"}, "ground_state": {"method": "r²SCAN+U", "program": "dft", "energy_above_hull_meV_per_atom": 12, "magnetic_order": "antiferromagnetic", "kind_of_order_is_decided_in_this_method": false}, "notes_on_the_results": {"notes": ["In the calculated order, spins are opposed in all of the Mn–Mn pairs at 4.43 Å and in 2/3 at 5.95 Å. The real crystal's pattern can be another.", "It isn't an altermagnet, since a translation takes one spin's atoms to the other's, which makes the two spins' bands the same at every k-point. None of the orders that were searched is one.", "The remaining notes are on the crystal's structure and ground state.", "The magnetic order is undecided, since the lowest states are too close to rank with confidence.", "The gap depends on the order: in r²SCAN+U and on the same k-points, another state, with a net moment of 5.0 μB per formula unit, has a gap that is 0.17 eV narrower."]}}